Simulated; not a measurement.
{"formula": "ZnSnO3", "space_group": "R-3", "property": "spin–orbit splittings at the band edges", "method": {"name": "r²SCAN with spin–orbit coupling", "program": "dft", "known_error": "In our tests on 11 semiconductors with no atom heavier than tellurium, r²SCAN's split-off energies were typically 5% under the measured ones (in Carrier and Wei, arXiv:cond-mat/0403409), while its gaps are usually too narrow, and its spin splittings have had only one test against measurement (Sakano et al., arXiv:1205.3005)."}, "notes": ["The bands, and so the gap, were made self-consistent with spin–orbit coupling, with no atom moved.", "The crystal has an inversion, which with time reversal keeps every level twofold, so no band's spins are split.", "Coordinates of k are in the reciprocal axes of the conventional cell.", "The remaining notes are on the crystal's structure and ground state.", "A real form can lie above another if it is made at high pressure or temperature. DFT can also misrank two forms, as r²SCAN puts rutile above anatase, and hcp Co above bcc.", "The gap of an oxide of Zn, Cd, In or tetravalent Sn in r²SCAN is often half the real one."], "caution": "The crystal's structure or ground state is in some doubt; see the notes after the results.", "structure": {"cell": {"a": 5.299, "c": 14.06}, "sites": [["Zn", "6c", 0, 0, 0.1352], ["Sn", "6c", 0, 0, 0.3503], ["O", "18f", 0.0074, 0.3061, 0.2519]], "relaxed_in": "r²SCAN", "starting_structure": "a calculated one from the Materials Project"}, "values": {"r²SCAN_gap_without_the_coupling_eV": 2.2, "r²SCAN_gap_with_the_coupling_eV": 2.21, "valence_top_at": "near k = (0.28, −0.12, 0.31)", "conduction_bottom_at": "Γ", "valence_spin_splitting_meV": 0, "valence_spin_splitting_coefficient_α_eV_Å": 0, "conduction_spin_splitting_meV": 0, "conduction_spin_splitting_coefficient_α_eV_Å": 0}, "measured": ["Measured: band gap 3.7 eV (powder, optical absorption).", "Measured: optical gap 3.7 eV (at an unstated temperature, by optical absorption)."], "ground_state": {"method": "r²SCAN", "program": "dft", "energy_above_hull_meV_per_atom": 55, "magnetic_order": "none"}, "notes_on_the_results": {"notes": ["Without the coupling, neither edge is a threefold level that lies clear of the other bands, so no split-off energy is given.", "The remaining notes are on the crystal's structure and ground state.", "Another structure of this formula, one from the Materials Project in space group R3c, lies 23 meV per atom below the crystal."]}, "run_times": {"this_property": ["r²SCAN+SOC single point with band energies (10 atoms, 98 k-points, with a search for the band edges): 60 s on 16 vCPUs (Intel Xeon)."]}}